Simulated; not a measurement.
{"formula": "V2PdN", "space_group": "Pmmn", "property": "magnetocrystalline anisotropy and orbital moments", "method": {"name": "r²SCAN with spin–orbit coupling, in the projected form, by second variation, summed by tetrahedra", "program": "dft", "known_error": "On 20 ferromagnetic metals in our tests, given their measured structures and orders, it had the measured easy direction for 16 and the anisotropy constant within a factor of two for 10, but another order can reverse its sign. r²SCAN has no unique form for spins that can tilt. On 60 random magnets with small cells, in the DFT code but with smearing, older PAW data and coarser k-meshes, the spin–orbit part in its multicollinear form, which we trust less, differed from the projected form's by a median of 21%, and had the other sign for 6. In the projected form, second variation came within 10% of self-consistent runs for 56 of the 58 of those that had both."}, "notes": ["The anisotropy is for 0 K, and includes the dipolar energy. We haven't tested the orbital moments against measurements.", "The remaining notes are on the crystal's structure and ground state.", "r²SCAN can give a metal moments that are too large, or that the real one lacks, and can choose the wrong order."], "values": {"anisotropy_constant_MJ_per_m3": 0.13, "anisotropy_energy_meV_per_magnetic_atom": 0.038, "easy_axis": "c", "hard_axis": "b", "direction_is_clear_of_the_k_point_error": true, "orbital_moments_μB": {"spins along c": {"V1": 0.0, "V2": -0.003, "Pd": -0.003}, "spins along a": {"V1": -0.003, "V2": -0.001, "Pd": -0.001}}}, "structure": {"origin_choice": 2, "cell": {"a": 2.829, "b": 3.966, "c": 8.24}, "sites": [["V", "2a", 0.25, 0.25, 0.0739], ["V", "2a", 0.25, 0.25, 0.7355], ["Pd", "2a", 0.25, 0.25, 0.4125], ["N", "2b", 0.25, 0.75, 0.0986]], "relaxed_in": "r²SCAN", "starting_structure": "a calculated one from the Alexandria database"}, "ground_state": {"method": "r²SCAN", "program": "dft", "energy_above_hull_meV_per_atom": 48, "magnetic_order": "antiferromagnetic"}, "notes_on_the_results": {"notes": ["In the calculated order, spins are parallel out to 3.97 Å, and opposed in all of the V2–V2 pairs at 4.58 Å and in none at 4.87 Å. That leaves out the V atoms with smaller moments. An element's sites are numbered as they come in the structure. The real crystal's pattern can be another.", "Spin–orbit coupling is added to the collinear state by second variation. In r²SCAN the spin moments within atomic spheres are V1 ±0.25, V2 ±0.83, Pd ±0.04 μB.", "The easiest direction is c. Spins along a cost 0.0384 meV per magnetic atom more, and along b, the hardest, 0.0874. The barrier between the first two is K = 0.133 MJ/m³, to within about 0.020 from the k-points and how they are summed.", "In meV per magnetic atom, the energy along a less that along c is made of +0.060 from spin–orbit coupling in second variation with smearing, −0.006 from removing the smearing and −0.016 from the dipolar fields between the atoms (without a sample's shape). Half the change in each element's spin–orbit energy is V +0.028, Pd +0.029, N +0.000. That splits what two elements cause together equally between them, and would add up to the first part if second order were exact.", "Orbital moments are means over a site's atoms, projected on orthogonalised (Löwdin) atomic orbitals, in second variation, and positive where parallel to the atom's spin.", "The dipolar part is summed over the spin density of the run without spin–orbit coupling. It leaves out each atom's field on itself, taking an atom to be all the points that lie nearest to it.", "In its projected form, r²SCAN sees the spin density only along the direction that is being tested, so a tilt of the spins away from that direction has no exchange field.", "The finest k-mesh has 2,080 points. The directions' energies are summed on it by tetrahedra, which have no smearing but converge more slowly with the k-mesh. The density, the spin and orbital moments and the elements' shares have a Gaussian smearing of 0.1 eV. The PAW data and the cutoff, of 561 eV, are the defaults of the DFT code."]}, "run_times": {"this_property": ["r²SCAN single point (16 atoms, 260 k-points, spin-polarised): 40 s on 8 vCPUs (Intel Xeon).", "NumPy and SciPy, dipolar sum over the spin density: 6 s on 8 vCPUs (Intel Xeon).", "r²SCAN single point with force-theorem magnetic anisotropy, continued from the converged state (16 atoms, 260 k-points, 2,080-point k-mesh for the non-self-consistent bands, spin-polarised): 9.4 min on 8 vCPUs (Intel Xeon).", "Together these used 81 vCPU-minutes."]}}